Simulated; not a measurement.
{"formula": "AlBr3", "space_group": "P2_1/c", "property": "relaxed structure and ground state", "method": {"name": "r²SCAN+rVV10", "program": "dft", "in_general": "The crystal is relaxed with density functional theory in a plane-wave PAW code, using r²SCAN+rVV10, with spin. That is r²SCAN, a meta-GGA functional, with the nonlocal rVV10 term for dispersion forces. DFT starts from a learned potential's guess (PET-MAD or PET-OMat) where that lies near the starting structure, and from the starting structure too where the guess goes far. A few collinear magnetic orders are tried wherever a moment survives, and the relaxation keeps the starting symmetry unless such an order lowers it. All this is at 0 K, for perfectly ordered crystals, without zero-point energy, spin–orbit coupling or a Hubbard U."}, "structure": {"cell": {"a": 7.436, "b": 6.894, "c": 10.069, "beta": 96.84}, "sites": [["Al", "4e", 0.2012, 0.0952, 0.0494], ["Br", "4e", 0.0784, 0.5713, 0.3475], ["Br", "4e", 0.251, 0.0923, 0.5058], ["Br", "4e", 0.4116, 0.5874, 0.6693]], "relaxed_in": "r²SCAN+rVV10", "starting_structure": "a measured one from the Crystallography Open Database", "before_relaxation": {"space_group": "P2_1/c", "cell": {"a": 7.525, "b": 7.095, "c": 10.301, "beta": 96.45}, "sites": [["Al", "4e", 0.1975, 0.0918, 0.0508], ["Br", "4e", 0.0815, 0.5686, 0.3537], ["Br", "4e", 0.2499, 0.1075, 0.5096], ["Br", "4e", 0.4007, 0.5847, 0.6676]]}}, "values": {"volume_Å3_per_atom": 32.03, "density_g_per_cm3": 3.46, "formation_energy_eV_per_atom": -1.22, "cohesive_energy_eV_per_atom": 3.27, "band_gap_eV": 4.58, "least_direct_gap_eV": 4.58, "magnetic_order": "none"}, "measured": ["Measured at 293 K: a = 7.525 Å, b = 7.095 Å, c = 10.301 Å and β = 96.45° (Acta Chemica Scandinavica, 1997; COD 1557154). The relaxed volume is 6.2% smaller. In the measured cell, the relaxed fractional coordinates put every atom within 0.12 Å of its measured place."], "notes_on_the_results": {"notes": ["Relaxed AlBr₃: space group P2_1/c, 16 atoms in the primitive cell, 32.03 Å³ per atom, 3.46 g/cm³", "Neighbours: Al has 4 Br (2 at 2.24, 1 at 2.42 and 1 at 2.44 Å) [AlBr₄ tetrahedron, angles 94 to 122°]. Br1 has 2 Al at 2.42 and 2.44 Å (86° apart). Br2 has 1 Al at 2.24 Å. Br3 has 1 Al at 2.24 Å. The shortest Al–Al distance is 3.31 Å.", "The strongest bonds, judged by their lengths, form separate Al₂Br₆ groups, and the shortest contact between those is Al–Br at 3.83 Å.", "Formation energy: −1.220 eV per atom, from fcc Al (space group Fm-3m) and solid Br₂ (space group Cmce).", "Magnetism: no moments survive from a start with parallel spins.", "Band gap (r²SCAN+rVV10): 4.58 eV, direct, at Γ."]}, "run_times": {"this_calculation": ["r²SCAN+rVV10 single point (16 atoms, 18 k-points, spin-polarised): 4 s on 16 vCPUs (AMD EPYC).", "r²SCAN+rVV10 relaxation, 2 runs (16 atoms): 6 s (72 k-points, 2 steps) and 7 s (18 k-points, 8 steps) on 16 vCPUs (Intel Xeon).", "r²SCAN+rVV10 single point with band energies (16 atoms, 18 k-points, bands at 69 k-points): 8 s on 16 vCPUs (AMD EPYC).", "r²SCAN+rVV10 single point with band energies (16 atoms, 18 k-points, bands at 5 k-points): 11 s on 4 vCPUs (Intel Xeon).", "Together these used 7.4 vCPU-minutes."]}}